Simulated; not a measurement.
{"formula": "Sc5RhPt4", "space_group": "P4/mmm", "property": "orbital make-up of the electronic states", "method": {"name": "r²SCAN, with Löwdin's projections of the states", "program": "our DFT code", "known_error": "In our tests on 61 crystals, our DFT code and VASP agreed within 0.05 eV on a centre and 1 point on a share nine times in ten, but another choice of orbitals often changes a share by 10 to 60% of itself, and typically moves a centre by 0.1 eV, or by 0.3 for an early metal's d and 0.7 for a metal's p."}, "notes": ["Our DFT code projects the states on free atoms' orbitals, made orthogonal by Löwdin's method, and our own script averages over energy, so counts and shares are approximate.", "A shell's centre is the mean energy of the middle 80% of its filled states, over all its element's atoms, and its marks are the means around their 10% and 90% points. Its count includes its share of the bonds, so a formally empty shell has one too.", "Energies are from the Fermi level, and states are counted down to −12 eV, or −17 for Sc 3d. A shell may have gaps between its marks, so its centre is a mean and needn't be a level. Weight in a distant band can pull a mark far out, and the centre too.", "Densities of states are of both spins, and are converged to about 5%, except beside narrow peaks and in dips. Those at the Fermi level are averaged over about 0.1 eV, so beside a steep edge they take in its tail.", "The rest of the states lies in shells that aren't named, such as most elements' outer s, or in no orbital, as between the atoms. Most metals' empty p shells aren't projected on, so their neighbours' counts and shares take in part of that weight.", "The d shell of Sc is wide enough to take in part of the neighbours' states, so its weight in the filled states and at the Fermi level can be too high.", "These states are calculated without spin–orbit coupling, which would split Pt 5d."], "structure": {"cell": {"a": 3.265, "c": 16.403}, "sites": [["Sc", "1a", 0, 0, 0], ["Sc", "2g", 0, 0, 0.2023], ["Sc", "2g", 0, 0, 0.4027], ["Rh", "1d", 0.5, 0.5, 0.5], ["Pt", "2h", 0.5, 0.5, 0.1018], ["Pt", "2h", 0.5, 0.5, 0.3031]], "relaxed_in": "r²SCAN", "starting_structure": "a calculated one from the Alexandria database"}, "values": {"filled_shells": {"Sc 3d": {"electrons_per_atom": 1.8, "centre_eV": -3.04, "lower_mark_eV": -5.2, "upper_mark_eV": -0.5}, "Rh 4d": {"electrons_per_atom": 8.4, "centre_eV": -2.91, "lower_mark_eV": -4.1, "upper_mark_eV": -1.8}, "Pt 5d": {"electrons_per_atom": 9.0, "centre_eV": -3.85, "lower_mark_eV": -5.0, "upper_mark_eV": -2.3}}, "states_at_the_fermi_level_per_eV_per_atom": 0.49, "mean_states_per_eV_per_atom_in_ranges_from_the_fermi_level": {"−1.5 to 0 eV": 0.41, "−0.3 to 0 eV": 0.49, "0 to 0.3 eV": 0.58, "0 to 1.5 eV": 1.01}, "shares_at_the_fermi_level_percent": {"Sc 3d": 43, "Pt 5d": 18, "Rh 4d": 9, "the rest": 29}, "states_at_the_fermi_level_per_eV_per_atom_of_its_element": {"Sc 3d": 0.43, "Rh 4d": 0.44, "Pt 5d": 0.23}}, "ground_state": {"method": "r²SCAN", "program": "our DFT code", "energy_above_hull_meV_per_atom": 16, "magnetic_order": "none"}, "notes_on_the_results": {"notes": ["Within 1.5 eV of the Fermi level the density of states, per eV and atom and averaged over about 0.1 eV, is highest (1.75) at +1.40 eV. Within 1.5 eV of the Fermi level it is lowest (0.35) at −1.20 eV."]}, "run_times": {"this_property": ["Our DFT code, r²SCAN single point with density of states (10 atoms, 363 k-points, 1,600-point k-mesh for the density of states): 18 s on 16 vCPUs (AMD EPYC)."]}}